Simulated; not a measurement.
{"material": "amorphous Zr₆₄Cu₃₆", "nominal_atomic_percent": {"Cu": 36.0, "Zr": 64.0}, "how_its_cells_were_made": "The learned potential PET-MAD-S 1.6 cooled 6 melts of about 100 atoms (starting temperature 1700 to 1900 K) at 14 to 15 K/ps, with its pressure corrected to DFT's, to 45% of their starting temperature, and then to 300 K in a few ps. VASP, in r²SCAN at one k-point, without spin, then relaxed each glass's atoms and volume at 0 K. So fast a quench leaves more disorder than a real glass has, and the composition may really crystallise or unmix.", "cells": 6, "density": {"method": "The volume that VASP's r²SCAN gave after the learned potential's quench.", "known_error": "Against 31 measured amorphous metals it was 3% high on average, and its root-mean-square error in a change was 9%.", "g_per_cm3": 7.09}, "resistivity": {"method": "Calculated by the Kubo–Greenwood formula, in r²SCAN without spin, by our plane-wave PAW DFT code, at 500 eV on a shifted 3×3×3 mesh. The formula's delta function is broadened to a half-width of 0.1 eV at 1/e of its height. The cells' conductivities are averaged over the axes and then over the cells. The structure is VASP's relaxed one, with no thermal motion, so the temperature enters only by the Fermi function. Spin–orbit coupling, localisation beyond the cell, and a real sample's impurities, voids and surfaces are left out.", "known_error": "It narrowly missed our bar on 93 measured amorphous metals with under 40% of Mn, Fe and Co. It was about 10% low on average, and the root-mean-square error of the logarithm was 26% (32% among films), against 53% for one constant. By a split made afterwards, the 71 that are based on transition metals give 21% against 28%, with 83% of clearly different pairs in the right order, where our bar is 85%. All ten that measure over 300 µΩ cm came out at 0.4 to 0.7 of that. Only one of the 93 held nitrogen, and none was a boride or phosphide of an early transition metal.", "numerical_tests": "In tests on other cells, a 4×4×4 mesh moved seven resistivities by −2 to +7%. In PBEsol, 200 atoms moved three glasses' by about 1%, and raised a better conductor's by 19%. Our own sum on VASP's matrix elements agreed within 3% in three cells, in r²SCAN and PBEsol.", "cautions": ["Some of these results are doubtful; see the notes after them."], "at_300_k_microohm_cm": 165.0, "its_standard_error_over_the_cells": 2.0, "by_cell_microohm_cm": {"1": 166.0, "2": 166.0, "3": 157.0, "4": 171.0, "5": 168.0, "6": 166.0}, "at_other_broadenings_microohm_cm": {"0.05 eV": 170.0, "0.2 eV": 159.0, "0.4 eV": 153.0}, "notes_on_the_results": {"cautions": ["In cells 1, 2 and 5, the program found no broadening at which the conductivity is level at 300 K.", "Among the checked alloys that were calculated at 100 to 200 µΩ cm, one constant did as well as this method (22%), so a small difference from another such alloy may not be real."]}}, "thermal_conductivity": {"method": "The electrons' part is from the same Kubo–Greenwood sums, in r²SCAN without spin, by our plane-wave PAW DFT code. The vibrations' part is by the harmonic theory of Allen and Feldman, in r²SCAN without spin, by our plane-wave PAW DFT code. That relaxed the atoms of cells 1 and 2 again, and found the force constants by perturbation theory, at 500 eV and Γ with the levels smeared by 0.2 eV. They were interpolated to 4×4×4 wavevectors, and the theory's delta function was given a standard deviation of 0.46 meV. The structure is frozen at every temperature. Anharmonicity and the long free paths of sound waves are left out.", "known_error": "It failed our check on 17 totals from laboratories, with a root-mean-square error of the logarithm of 44%, against 42% for a guess from one resistivity for all. Without one paper's three Fe–Sn films, whose values are indirect, those are 27 and 39%. By a split made afterwards, the seven non-magnetic ones, all bulk glasses of Zr or Pd, give 9 and 15%, but are too few to judge by. The electrons' part has the resistivity's error. In five non-magnetic glasses the vibrations' part was 0.4 to 0.8 of what the measured total leaves after the Wiedemann–Franz law. Only room temperature was compared.", "cautions": ["Some of these results are doubtful; see the notes after them."], "total_at_300_k_w_per_m_k": 5.1, "electrons_part_at_300_k_w_per_m_k": 4.46, "their_lorenz_number_v2_per_k2": 2.46e-08, "vibrations_part_at_300_k_w_per_m_k": 0.64, "total_by_temperature_w_per_m_k": {"100 K": 1.99, "150 K": 2.79, "200 K": 3.57, "250 K": 4.33, "300 K": 5.1, "400 K": 6.66, "500 K": 8.24, "600 K": 9.83}, "notes_on_the_results": {"cautions": ["In cell 1, some interpolated modes away from Γ are imaginary, and are left out."]}}, "thermopower": {"method": "The same Kubo–Greenwood sums, in r²SCAN without spin, by our plane-wave PAW DFT code.", "known_error": "It isn't converged in the mesh or the broadening, and halving or doubling that flipped its sign in about a third of 270 alloys. In three papers' nine glasses, eight of them based on Ca or Ga, its sign was right, and its root-mean-square error was 4 µV/K, against 6 for guessing zero. It didn't follow their changes with composition.", "at_300_k_microvolt_per_k": 2.7, "its_standard_error_over_the_cells": 0.8, "at_other_broadenings_microvolt_per_k": {"0.05 eV": 2.6, "0.2 eV": 2.3}}, "density_of_states": {"method": "Our sums over the same levels, in r²SCAN without spin, by our plane-wave PAW DFT code, each broadened by exp(−x²/s²) with s = 0.15 eV, and counting both spins.", "known_error": "It wasn't checked against measurements. A measured Sommerfeld coefficient is larger than the bare one, by the electrons' coupling to vibrations and spins.", "at_the_fermi_level_per_ev_and_atom": 0.91, "bare_sommerfeld_coefficient_mj_per_k2_and_mole_of_atoms": 2.1, "by_depth_below_the_fermi_level_per_ev_and_atom": {"0.5 eV": 1.07, "1 eV": 1.03, "1.5 eV": 0.8, "2 eV": 0.69, "2.5 eV": 0.68, "3 eV": 1.83, "3.5 eV": 2.65, "4 eV": 2.44, "4.5 eV": 0.69, "5 eV": 0.27, "5.5 eV": 0.17, "6 eV": 0.13, "6.5 eV": 0.1, "7 eV": 0.06, "7.5 eV": 0.0, "8 eV": 0.0}}, "thermodynamics": {"method": "Our harmonic sums over the modes of cells 1 and 2, in r²SCAN without spin, by our plane-wave PAW DFT code, at constant volume and with no part for electrons or spins.", "known_error": "They weren't checked against measurements. They leave out anharmonicity, expansion, the glass transition and the configurational entropy.", "heat_capacity_j_per_g_k": {"100 K": 0.219, "150 K": 0.261, "200 K": 0.28, "250 K": 0.289, "300 K": 0.294, "400 K": 0.3, "500 K": 0.302, "600 K": 0.303}, "vibrational_entropy_at_300_k_j_per_k_and_mole_of_atoms": 38.2, "zero_point_energy_mev_per_atom": 25.8}, "run_times": ["r²SCAN ground state and Kubo–Greenwood sums in our DFT code, 6 runs (100 atoms): 340 to 450 s each on 16 vCPUs (AMD EPYC).", "r²SCAN relaxation, perturbation theory and Allen–Feldman sums in our DFT code, 2 runs (100 atoms): 3,768 to 3,797 s each on 16 vCPUs (AMD EPYC)."]}